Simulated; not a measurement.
{"formula": "C16H38N4O4", "space_group": "P-1", "property": "Bader charges", "method": {"name": "r²SCAN+rVV10, with Bader's analysis of the density", "program": "our DFT code", "known_error": "In our tests on over 100 crystals, our DFT code's and VASP's mean charges of an element differed by 0.01 e in the median, and by about 0.3 e at most, in perchlorates, where our DFT code's match a calculation with all the electrons."}, "notes": ["Sites are numbered by element in the order of the structure's list, and are given only where an element's atoms differ by 0.05 e or more.", "A Bader charge is not an oxidation state: in a salt it's usually smaller, and in an alloy it also counts how the atoms share the space.", "Our own script averages the atoms' charges, and gives any maximum of the density on a bond between two like atoms of a non-metal or metalloid to those atoms.", "The remaining notes are on the crystal's structure and ground state.", "In a crystal of molecules, the gap in r²SCAN+rVV10 was typically 35 to 45% narrower than by G₀W₀ in our tests."], "structure": {"cell": {"a": 5.107, "b": 7.286, "c": 13.186, "alpha": 97.2, "beta": 98.46, "gamma": 104.23}, "sites": [["C", "2i", 0.0155, 0.2451, 0.429], ["C", "2i", 0.0522, 0.299, 0.0798], ["C", "2i", 0.1162, 0.4535, 0.0125], ["C", "2i", 0.2222, 0.0507, 0.1707], ["C", "2i", 0.2864, 0.2073, 0.1047], ["C", "2i", 0.3678, 0.2829, 0.7143], ["C", "2i", 0.3942, 0.8039, 0.2612], ["C", "2i", 0.4557, 0.9575, 0.1931], ["H", "2i", 0.0027, 0.36, 0.1527], ["H", "2i", 0.0343, 0.9406, 0.1313], ["H", "2i", 0.134, 0.8127, 0.9596], ["H", "2i", 0.1424, 0.5542, 0.637], ["H", "2i", 0.1638, 0.3906, 0.9396], ["H", "2i", 0.205, 0.4582, 0.3598], ["H", "2i", 0.1778, 0.1117, 0.2444], ["H", "2i", 0.2226, 0.9567, 0.507], ["H", "2i", 0.1783, 0.1695, 0.6808], ["H", "2i", 0.2102, 0.6895, 0.2228], ["H", "2i", 0.304, 0.5644, 0.0511], ["H", "2i", 0.3373, 0.1475, 0.0318], ["H", "2i", 0.3973, 0.8031, 0.5624], ["H", "2i", 0.3329, 0.3615, 0.7852], ["H", "2i", 0.3484, 0.8667, 0.3342], ["H", "2i", 0.375, 0.3407, 0.5739], ["H", "2i", 0.3562, 0.9316, 0.7688], ["H", "2i", 0.4723, 0.3183, 0.1451], ["H", "2i", 0.4996, 0.8946, 0.1195], ["O", "2i", 0.2312, 0.1919, 0.4548], ["O", "2i", 0.419, 0.4176, 0.6441], ["N", "2i", 0.0187, 0.3865, 0.3729], ["N", "2i", 0.2196, 0.8393, 0.5419]], "relaxed_in": "r²SCAN+rVV10", "starting_structure": "a measured one from the Crystallography Open Database"}, "values": {"mean_charges_e": {"C": 0.34, "H": 0.13, "O": -1.24, "N": -1.34}, "charges_of_unlike_sites_e": {"C1": 2.02, "C2": 0.03, "C3": 0.03, "C4": 0.03, "C5": 0.03, "C6": 0.49, "C7": 0.02, "C8": 0.02, "H1": -0.01, "H2": -0.02, "H3": -0.01, "H4": 0.49, "H5": -0.02, "H6": 0.49, "H7": 0.01, "H8": 0.49, "H9": 0.02, "H10": -0.01, "H11": -0.01, "H12": -0.02, "H13": 0.49, "H14": 0.01, "H15": 0.01, "H16": 0.62, "H17": 0.0, "H18": -0.01, "H19": -0.02, "O1": -1.3, "O2": -1.18}, "mean_basin_volumes_Å3": {"C": 7.5, "H": 5.6, "O": 16.0, "N": 16.7}}, "ground_state": {"method": "r²SCAN+rVV10", "program": "our DFT code", "energy_above_hull_meV_per_atom": 55, "magnetic_order": "none"}, "notes_on_the_results": {"notes": ["The remaining notes are on the crystal's structure and ground state.", "Its volume ends 9% smaller than in the measured structure from which it began. The calculation leaves out thermal and zero-point expansion."]}, "run_times": {"this_property": ["Our DFT code, r²SCAN+rVV10 single point with Bader charges (62 atoms, 96 k-points): 31 s on 16 vCPUs (AMD EPYC)."]}}